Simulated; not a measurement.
{"formula": "SrLa7", "space_group": "Immm", "property": "electric field gradients and quadrupole couplings", "method": {"name": "r²SCAN", "program": "dft", "known_error": "In our tests on 74 crystals, none a known magnet or with a U, 83 quadrupole couplings lay typically 10% from the measured ones, but small ones can be far off, and in four salts with nearly degenerate d orbitals Fe's Mössbauer splittings were mostly 1.6 to 3 times too large."}, "notes": ["The gradients are for atoms at rest. Vzz is the tensor's principal value of largest size. A coupling is the size of eQVzz/h, for the isotope's tabulated quadrupole moment Q (Stone, IAEA, INDC(NDS)-0833, 2021). A site's number counts its element's sites in the structure's order.", "The remaining notes are on the crystal's structure and ground state.", "r²SCAN can give a metal moments that are too large, or that the real one lacks, and can choose the wrong order."], "caution": "Some of these results are doubtful; see the notes after them.", "values": {"sites": {"Sr": {"Vzz_1e21_V_per_m2": 2.9, "asymmetry": 0.65, "isotope": "87Sr", "quadrupole_coupling_size_MHz": 21.4, "highest_NQR_line_MHz": 3.44}, "La1": {"Vzz_1e21_V_per_m2": 4.36, "asymmetry": 0.51, "Vzz_axis": "towards a neighbouring La", "isotope": "139La", "quadrupole_coupling_size_MHz": 21.7, "highest_NQR_line_MHz": 4.53}, "La2": {"Vzz_1e21_V_per_m2": 3.69, "asymmetry": 0.72, "Vzz_axis": "along b", "isotope": "139La", "quadrupole_coupling_size_MHz": 18.4, "highest_NQR_line_MHz": 3.72}, "La3": {"Vzz_1e21_V_per_m2": 3.08, "asymmetry": 0.97, "isotope": "139La", "quadrupole_coupling_size_MHz": 15.3, "highest_NQR_line_MHz": 2.95}}}, "structure": {"cell": {"a": 3.798, "b": 11.89, "c": 14.433}, "sites": [["Sr", "2a", 0, 0, 0], ["La", "2d", 0.5, 0, 0.5], ["La", "4j", 0.5, 0, 0.25], ["La", "8l", 0, 0.2264, 0.3667]], "relaxed_in": "r²SCAN", "starting_structure": "a calculated one from the Alexandria database"}, "ground_state": {"method": "r²SCAN", "program": "dft", "energy_above_hull_meV_per_atom": 34, "magnetic_order": "antiferromagnetic"}, "notes_on_the_results": {"notes": ["At Sr, a coarser mesh of k-points may change the gradient by up to a quarter, or by 0.04 × 10²¹ V/m² where it is small.", "The gradients are those of the magnetic state, whose order, uneven filling of the orbitals or slight distortion can give a site a gradient or an asymmetry that the structure's symmetry forbids. Where it makes a site's atoms differ, the largest is given. Vzz runs from ±1.05 to 3.08 at La3. An NQR line leaves out the hyperfine field of that order, which would split it.", "Where the asymmetry is near 1, Vzz's sign and axis say little.", "The remaining notes are on the crystal's structure and ground state.", "In its magnetic order, a distortion strains the crystal by up to 0.4% and shifts atoms by up to 0.07 Å, which is averaged out in the structure that is given."]}, "run_times": {"this_property": ["r²SCAN single point with electric field gradients, 2 runs (16 atoms, spin-polarised): 5.6 min (180 k-points) and 5.8 min (324 k-points) on 16 vCPUs (Intel Xeon)."]}}